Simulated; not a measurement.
{"formula": "Li2LaPuF8", "space_group": "I-4", "property": "relaxed structure and formation energy", "method": {"name": "r²SCAN", "program": "dft", "known_error": "On compounds of Pa to Cm in our tests, with or without rVV10, it missed over 50 measured formation enthalpies by 0.07 to 0.08 eV per atom and 147 volumes by 2.2% on average."}, "notes": ["A learned potential took the relaxation's first steps, and DFT finished it. No distortion of lower symmetry was looked for, except any that an order of spins or orbitals brings, so the crystal may be unstable against one.", "The values with spin–orbit coupling rest on a further run, with no atom moved and the spins started along c. All the others leave it out. With Pa to Cm we haven't tested the coupling's effect on the formation energy against measurement, and it can differ much between functionals and between programs.", "The hull is built from a list of measured and predicted phases of these elements, in the same method. Most of those were relaxed by a learned potential and then loosely by DFT, which in a few left the potential's cell as it was.", "In our tests the cohesive energies of Th to Cm missed by up to 1 eV per atom.", "The density takes Pu's mass number as 244.", "A label such as Li1 counts that element's sites, in the structure's order.", "The formation energy is relative to bcc Li, double hcp La, distorted δ-Pu (not its usual form, antiferromagnetic in r²SCAN, unlike the real metal) and F₂ molecules.", "Our list of phases has no other structure of this formula, so none was compared.", "A partly filled 5f shell has several states in r²SCAN, and a calculation can end in one that is up to 0.1 eV per atom above the lowest, with another gap and another ranking of the magnetic orders.", "The moments on plutonium are the spins alone, without the orbital moment, which opposes the spin and is usually as large or larger. The real moments on plutonium, and their order, may be quite different, or they may vanish. With five 5f electrons plutonium's real moment is about 1 μB at most, and with six it is zero, so a larger spin here doesn't mean a larger real moment.", "Plutonium has no stable isotope, so this crystal is radioactive.", "With spin–orbit coupling a gap in r²SCAN is usually too narrow, so it needn't be nearer the real one than the gap without.", "r²SCAN can choose the wrong magnetic order, or give one to a crystal that really has none."], "caution": "Some of these results are doubtful; see the notes after them.", "structure": {"cell": {"a": 5.293, "c": 11.52}, "sites": [["Li", "2a", 0, 0, 0], ["Li", "2c", 0, 0.5, 0.25], ["La", "2b", 0, 0, 0.5], ["Pu", "2d", 0, 0.5, 0.75], ["F", "8g", 0.1522, 0.2702, 0.9176], ["F", "8g", 0.1578, 0.7717, 0.3301]], "relaxed_in": "r²SCAN", "before_relaxation": {"source": "a calculated one from the Alexandria database", "space_group": "I-4", "cell": {"a": 5.376, "c": 11.54}, "sites": [["Li", "2a", 0, 0, 0], ["Li", "2c", 0, 0.5, 0.25], ["La", "2b", 0, 0, 0.5], ["Pu", "2d", 0, 0.5, 0.75], ["F", "8g", 0.1578, 0.2718, 0.9166], ["F", "8g", 0.1631, 0.7731, 0.3314]]}}, "values": {"formation_energy_eV_per_atom": -3.912, "energy_above_hull_meV_per_atom": 46, "cohesive_energy_eV_per_atom": 5.36, "band_gap_eV": 1.01, "gap_is_direct": true, "least_direct_gap_eV": 1.01, "density_g_per_cm3": 5.65, "volume_Å3_per_atom": 13.45, "magnetic_order": "ferromagnetic", "kind_of_order_is_decided_in_this_method": false, "net_moment_μB_per_formula_unit": 5.0, "formation_energy_with_spin_orbit_eV_per_atom": -3.902, "band_gap_with_spin_orbit_eV": 0.85, "dimensions_of_bonding": 3, "is_polar": false, "nearest_neighbours_Å": {"Li–F": 1.9, "Pu–F": 2.36, "La–F": 2.4}, "neighbours": {"Li1": "4 F at 1.90 Å [LiF₄ tetrahedron, angles 105 to 120°]", "Li2": "4 F at 1.90 Å [LiF₄ tetrahedron, angles 104 to 122°]", "La": "8 F (4 at 2.40 and 4 at 2.45 Å) [LaF₈ triangular dodecahedron]", "Pu": "8 F (4 at 2.36 and 4 at 2.42 Å) [PuF₈ triangular dodecahedron]", "F1": "1 Li at 1.90 Å, 1 La at 2.40 Å and 1 Pu at 2.42 Å", "F2": "1 Li at 1.90 Å, 1 Pu at 2.36 Å and 1 La at 2.45 Å"}, "shortest_distances_of_other_pairs_Å": {"Li–La": 3.74, "Li–Pu": 3.74, "Li–Li": 3.91, "La–Pu": 3.91}, "lowest_mixture_of_other_formulas": [{"formula": "LaF3", "space_group": "P-3c1", "share_of_atoms": 0.333, "formation_energy_eV_per_atom": -4.508, "structure_is_from": "the Materials Project"}, {"formula": "LiF", "space_group": "Fm-3m", "share_of_atoms": 0.333, "formation_energy_eV_per_atom": -3.171, "structure_is_from": "the Materials Project"}, {"formula": "PuF3", "space_group": "P6_3cm", "share_of_atoms": 0.333, "formation_energy_eV_per_atom": -4.194, "structure_is_by_analogy": true}], "energy_above_that_mixture_meV_per_atom": 46}, "notes_on_the_results": {"notes": ["The lowest orders that were compared lie within 1 meV per magnetic atom of each other, so in this method the crystal would order only below about 10 K, if at all, unless other pairs of spins couple more strongly.", "Through its 4 F, each Li shares corners with 4 La and 4 Pu. Through its 8 F, La shares edges with 4 Pu, and corners with 8 Li. Through its 8 F, Pu shares edges with 4 La, and corners with 8 Li.", "The magnetic order is undecided, since the lowest states are too close to rank with confidence.", "A distortion to a lower symmetry strains the crystal by up to 0.4% and shifts atoms by up to 0.03 Å, which is averaged out in the structure that is given. Before that averaging, Pu has 8 F at 2.36 to 2.45 Å.", "The band gap is direct, at the zone-boundary point k = (0.5, 0, 0.5). Both edges of the gap belong to the majority spin. The conduction bands are as low at the zone-boundary point k = (0, 0, 1), to within 0.01 eV. r²SCAN puts the filled 5f levels of plutonium too high and the empty ones too low, so the real gap may be much wider than r²SCAN's, as it was by 1.5 to 2 eV in our tests of three dioxides. Here k is in the reciprocal axes of the conventional cell.", "A run with spin–orbit coupling can settle in several states, so it was started both afresh and from the saved density of a run without the coupling. The start from the density gives the values with the coupling, since it ended 179 meV per Pu atom below the fresh start, which had a gap of 0.16 eV. These starts can't rule out a still lower state. Each run that read the density was on the DFT code, and its time includes a repeat of the run that saved it."]}, "run_times": {"relaxation_and_ground_state": ["The learned potential PET-OMat, first guess at the structure, which DFT may not use (12 atoms): 6 s on 4 vCPUs (AMD EPYC).", "r²SCAN single point, 10 runs (12 atoms, spin-polarised): from 44 s (75 k-points, light settings) to 1.9 min (112 k-points, light settings) on 4 vCPUs (Intel Xeon), summing to 14 min.", "r²SCAN single point, 11 runs (spin-polarised): from 16 s (24 atoms, 64 k-points, light settings) to 4.0 min (24 atoms, 140 k-points) on 16 vCPUs, summing to 11 min.", "r²SCAN relaxation, 3 runs (spin-polarised): from 2.1 min (12 atoms, 245 k-points, 6 steps) to 4.9 min (24 atoms, 60 k-points, 8 steps) on 16 vCPUs (Intel Xeon), summing to 12 min.", "r²SCAN single point with band energies, 2 runs (12 atoms, 245 k-points, spin-polarised): 64 s (bands at 126 k-points) and 70 s (bands at 50 k-points) on 16 vCPUs (Intel Xeon).", "r²SCAN single point with band energies (12 atoms, 36 k-points, bands at 17 k-points, spin-polarised): 55 s on 4 vCPUs (Intel Xeon).", "r²SCAN+SOC single point with band energies, 2 runs (12 atoms, 36 k-points): 98 s (with a search for the band edges over many further k-points) and 1.7 min (bands at 17 k-points) on 16 vCPUs (Intel Xeon).", "r²SCAN+SOC single point with band energies, 2 runs (12 atoms, 36 k-points): 5.7 min (bands at 17 k-points) and 10 min (with a search for the band edges over many further k-points) on 4 vCPUs (Intel Xeon).", "Together these used 9.6 vCPU-hours."]}}